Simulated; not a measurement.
{"formula": "K5VI8", "space_group": "Cmmm", "property": "orbital make-up of the electronic states", "method": {"name": "r²SCAN+U+rVV10 (U = 1 eV on V), with Löwdin's projections of the states", "program": "our DFT code", "known_error": "In our tests on eleven compounds of Cr to Ni, VASP's U, which acts on other orbitals than our DFT code's, gave the d states 1 to 9 points more of the valence edge, in one made the lowest empty state another band's, and moved the d states' centre up by up to 0.4 eV and the anion's p down by up to 0.6 in the five where those were compared, while another choice of orbitals often changes a share by 10 to 60% of itself."}, "notes": ["Our DFT code projects the states on free atoms' orbitals, made orthogonal by Löwdin's method, and our own script averages over energy, so counts and shares are approximate.", "A shell's centre is the mean energy of the middle 80% of its filled states, over all its element's atoms, and its marks are the means around their 10% and 90% points. Its count includes its share of the bonds, so a formally empty shell has one too.", "Energies are from the valence-band top, and states are counted down to −17 eV. A shell may have gaps between its marks, so its centre is a mean and needn't be a level. Weight in a distant band can pull a mark far out, and the centre too.", "The U lowers the filled states of the shell that it acts on and raises the empty ones, so these figures depend on its size.", "The shares of the highest filled and the lowest empty state are means over any states that are degenerate with them. Those within 0.3 eV can differ, since a flatter band nearby can outweigh that state.", "The rest of the states lies in shells that aren't named, such as most elements' outer s, or in no orbital, as between the atoms. Most metals' empty p shells aren't projected on, so their neighbours' counts and shares take in part of that weight.", "These states are calculated without spin–orbit coupling, which would split I 5p.", "The remaining notes are on the crystal's structure and ground state.", "In our tests on five chlorides and bromides, the gap in r²SCAN with a U was up to 1.5 eV too narrow.", "With spin–orbit coupling a gap in r²SCAN+U+rVV10 is usually too narrow, so it needn't be nearer the real one than the gap without.", "r²SCAN+U+rVV10 can choose the wrong magnetic order, or give one to a crystal that really has none."], "caution": "The crystal's structure or ground state is in some doubt; see the notes after the results.", "values": {"filled_shells": {"K 3p": {"electrons_per_atom": 6.0, "centre_eV": -12.45, "lower_mark_eV": -12.6, "upper_mark_eV": -12.3}, "V 3d": {"electrons_per_atom": 3.5, "centre_eV": -1.35, "lower_mark_eV": -2.3, "upper_mark_eV": -0.2}, "I 5p": {"electrons_per_atom": 5.6, "centre_eV": -0.92, "lower_mark_eV": -2.1, "upper_mark_eV": -0.2}}, "shares_within_0.3_eV_of_the_valence_band_top_percent": {"I 5p": 92, "V 3d": 7, "the rest": 1}, "shares_within_0.3_eV_of_the_conduction_band_bottom_percent": {"V 3d": 86, "I 5p": 13, "the rest": 1}, "shares_of_the_highest_filled_state_percent": {"I 5p": 99, "the rest": 1}, "shares_of_the_lowest_empty_state_percent": {"V 3d": 86, "I 5p": 11, "the rest": 2}, "other_spins_edge_below_the_valence_band_top_eV": 0.03, "other_spins_edge_above_the_conduction_band_bottom_eV": 1.27, "top_and_bottom_have_opposite_spins": false}, "structure": {"cell": {"a": 9.689, "b": 13.681, "c": 9.761}, "sites": [["K", "2a", 0, 0, 0], ["K", "8m", 0.25, 0.25, 0.2493], ["V", "2d", 0, 0, 0.5], ["I", "4i", 0, 0.2547, 0], ["I", "4j", 0, 0.2096, 0.5], ["I", "8o", 0.2064, 0, 0.2999]], "relaxed_in": "r²SCAN+U+rVV10 (U = 1 eV on V)", "starting_structure": "a calculated one, made by putting other elements into a structure from the Materials Project or the Crystallography Open Database and relaxing it with the learned potential PET-OMat"}, "ground_state": {"method": "r²SCAN+U+rVV10", "program": "our DFT code", "energy_above_hull_meV_per_atom": 50, "magnetic_order": "ferromagnetic", "kind_of_order_is_decided_in_this_method": false}, "notes_on_the_results": {"notes": ["The highest energy at which K 3p holds most of the states is −12.35 eV, and the next band begins 0.65 eV above that.", "The remaining notes are on the crystal's structure and ground state.", "The magnetic order is undecided, since the lowest states are too close to rank with confidence. The spins lie 8.4 Å or more apart and hardly couple, so they would be paramagnetic at all but the lowest temperatures.", "The electrons with a U may settle in several states, and this is the lowest that a search found in this cell."]}, "run_times": {"this_property": ["Our DFT code, r²SCAN+U+rVV10 single point with density of states (14 atoms, 48 k-points, 294-point k-mesh for the density of states, spin-polarised): 2.2 min on 16 vCPUs (Intel Xeon)."]}}